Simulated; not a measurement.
{"formula": "Ru2VSi", "space_group": "Fm-3m", "property": "magnetic ground state among collinear orders", "method": {"name": "r²SCAN", "program": "dft", "known_error": "On metals of V to Ni other than oxides and halides in our tests, it told rightly whether a magnet has a net moment or is an antiferromagnet in 82 of 96, made strong magnets' net moments 14% too large on average, and gave moments to 13 of 22 that have no magnetic order. Its competing phases and elements may have used any of our builds. Put on one zero, their energies agreed within 0.13 meV per atom in nine of ten, but about one magnetic run in fifty ended in another state."}, "notes": ["The moments are spins alone, and a site's is that within a sphere whose radius is about 0.4 of its atom's shortest bond.", "Plain r²SCAN's moments in the antiferromagnetic metals that we tested were about right where the measured ones are large, but 1 to 2 μB too high where those are about 2 μB or less. Plain r²SCAN also gives moments, small or large, to many metals that have no magnetic order."], "caution": "Some of these results are doubtful; see the notes after them.", "values": {"magnetic_order": "antiferromagnetic", "kind_of_order_is_decided_in_this_method": false, "net_moment_μB_per_formula_unit": 0.0, "site_moments_μB": {"V": [0.94, -0.94]}, "list_of_orders": [{"order": "the ground state's order (spins opposed in 2/3 of the V–V pairs at 4.17 Å and none at 5.90 Å)", "energy_meV_per_magnetic_atom": -2.1}, {"order": "parallel spins", "energy_meV_per_magnetic_atom": 0}, {"order": "spins opposed in 2/3 of the V–V pairs at 4.17 Å and 1/3 at 5.90 Å", "energy_meV_per_magnetic_atom": 11.4}, {"order": "spins opposed in half of the V–V pairs at 4.17 Å and all at 5.90 Å", "energy_meV_per_magnetic_atom": 23}]}, "structure": {"cell": {"a": 5.897}, "sites": [["Ru", "8c", 0.25, 0.25, 0.25], ["V", "4a", 0, 0, 0], ["Si", "4b", 0.5, 0.5, 0.5]], "relaxed_in": "r²SCAN", "starting_structure": "a calculated one from the Materials Project"}, "ground_state": {"method": "r²SCAN", "program": "dft", "energy_above_hull_meV_per_atom": 0}, "notes_on_the_results": {"notes": ["By their coarse meshes of k-points, the list's energies can be several meV off.", "The magnetic order is undecided, since the lowest states are too close to rank with confidence. One of them has a net moment of 1.0 μB per formula unit, and the values are for another. Spins are opposed in 2/3 of the V–V pairs at 4.17 Å and in none at 5.90 Å. The spins form alternating (100) layers, 2.9 Å apart.", "This is the lowest state found from five collinear starts. The list's distances and energies, per V, are from rougher runs with fewer k-points, on the structure relaxed from parallel spins. With the two compared states relaxed and with the full k-points, this state lies 3.0 meV per V below parallel spins. The list leaves out the state without moments, which lies at +177."]}}